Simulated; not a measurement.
{"material": "Al0.75Sc0.25N with Hf on 8.33% of the cation sites and C on 8.33% of the anion sites, stress-free", "wanted": "its permittivity, stiffness and piezoelectric constants", "series": ["Wurtzites with 4 Hf on cation sites and 4 C on anion sites, in a cell of 48 formula units, stress-free: the host changes", "Al0.75Sc0.25N with 4 X on cation sites and 4 C on anion sites, in a cell of 48 formula units, stress-free: the element X changes", "Al0.75Sc0.25N with n Hf on cation sites and n C on anion sites, in a cell of 48 formula units, stress-free: the number n changes"], "method": "Plane-wave PAW DFT in our DFT code, at 0 K, in a neutral periodic cell of 48 formula units, Al32Sc12Hf4C4N44, with a smooth cutoff centred at 570 eV (510 in HSE06). Structures were searched with the learned potential PET-MAD, and relaxed on the forces of r²SCAN+rVV10. The cations are in one fixed quasi-random arrangement. Vacancies and guest anions are on the lowest sites that a search of the stress-free phase found. The cell's a and c are relaxed, and it keeps its hexagonal shape. Values in r²SCAN, PBEsol, LDA and HSE06 are each relaxed again in that functional, on its own lattice. Gaps are between the last filled and the first empty level on four k-points that include Γ, after a search for lower electronic states. Optical permittivities and Born charges are by perturbation theory, on k-points that our DFT code refines. The ions' harmonic response, the stiffness and the Berry phases are by finite differences on the k-point (¼, ¼, ¼), and in HSE06 on those four points.", "definitions": "Permittivities are relative and at fixed strain, stiffnesses are at fixed field, and piezoelectric constants are the proper ones. All are those of one domain, with no part from moving walls, hopping defects or a change of phase. Axis 3 is c, from a cation to the anion that it bonds along c, and the tensors are averaged about it. d33f = e33/C33 and e31f = e31 − e33·C13/C33 are a clamped film's, kt² = e33²/(e33² + ε₀·ε33·C33), and the sound speed is the longitudinal one at open circuit. The effective polar frequency is that at which one vibration with all the Born charges' strength would give the ions' part of the permittivity. The shifts are means along axis 3, for a field or a strain along it, and linearity is tested only there. Coordinations are Hoppe's effective ones.", "known_errors": ["Mean errors of r²SCAN+rVV10 against measurements at room temperature, with marks that were set beforehand: undoped wurtzites' stiffness, 5% on 15 values (mark 10%); undoped wurtzites' piezoelectric constants, 17% on 6 values (mark 20%); undoped wurtzites' static permittivity, 8% on 5 values (mark 15%); AlScN's stiffness, 5% on 14 values (mark 10%) and 8% on 6 changes with doping (mark 50%); AlScN's piezoelectric constants e, 10% on 11 values (mark 20%) and 22% on 2 changes with doping (mark 50%); AlScN's piezoelectric constants d, 13% on 7 values (mark 30%); d33 in wurtzite alloys other than AlScN, 57% on 4 values (mark 30%), which misses; their gain in d33, 37% on 6 changes with doping (mark 50%); AlN alloys' coupling, 36% on 7 values (mark 30%) and 65% on 2 changes with doping (mark 50%), which misses; AlN alloys' sound speed, 6% on 5 values (mark 7%) and 20% on 3 changes with doping (mark 50%); AlN alloys' static permittivity, 19% on 8 values (mark 20%); wurtzites' optical permittivity, 12% on 11 values (mark 10%) and 37% on 5 changes with doping (mark 50%), which misses.", "For AlN and its alloys alone, the sizes were off by these amounts: static permittivity −35 to +15% (9 values); constants e −13 to +24% (14 values); constants d −22 to +28% (9 values); coupling −4 to +94% (7 values); stiffness −16 to +14% (19 values); optical permittivity −6 to −3% (3 values).", "Most alloys' measured values are films' or resonators', and laboratories differ by up to about half, so that error may not all be the method's. Strained films, GaN's piezoelectric constants and hosts other than AlN, GaN and ZnO weren't checked against measurements.", "Against denser k-meshes, in three alloys, the semilocal permittivities, stiffnesses and e33 moved by 0.2% at most, and the shears' e by under 2%.", "In 8 polar cells VASP, along our DFT code's patterns of shifts, differed on average by 12.6% in the ions' part of ε33, 1.2% in e33 and 0.3% in C33.", "In 12 nitride alloys, the standard deviation between two or three quasi-random arrangements was 0 to 8% in e33, 1 to 12% in d33f and 0 to 5% in ε33."], "phases": {"wurtzite": {"static_permittivity_33": {"r²SCAN+rVV10": 15.58, "r²SCAN": 15.68, "PBEsol": 16.84, "LDA": 16.52, "HSE06": 15.44}, "static_permittivity_11": {"r²SCAN+rVV10": 9.89, "r²SCAN": 9.92, "PBEsol": 10.5, "LDA": 10.32, "HSE06": 9.69}, "optical_permittivity_33": {"r²SCAN+rVV10": 5.75, "r²SCAN": 5.72, "PBEsol": 6.35, "LDA": 6.31, "HSE06": 5.44}, "optical_permittivity_11": {"r²SCAN+rVV10": 5.29, "r²SCAN": 5.27, "PBEsol": 5.77, "LDA": 5.73, "HSE06": 5.04}, "e33_C_per_m2": {"r²SCAN+rVV10": 2.57, "r²SCAN": 2.5, "PBEsol": 2.79, "LDA": 2.9, "HSE06": 2.6}, "e31_C_per_m2": {"r²SCAN+rVV10": -0.76, "r²SCAN": -0.72, "PBEsol": -0.8, "LDA": -0.84, "HSE06": -0.74}, "e15_C_per_m2": {"r²SCAN+rVV10": -0.22, "r²SCAN": -0.21, "PBEsol": -0.23, "LDA": -0.24, "HSE06": -0.21}, "d33_pm_per_V": {"r²SCAN+rVV10": 19.3, "r²SCAN": 18.1, "PBEsol": 25.6, "LDA": 26.6, "HSE06": 19.7}, "d31_pm_per_V": {"r²SCAN+rVV10": -7.0, "r²SCAN": -6.6, "PBEsol": -9.2, "LDA": -9.5, "HSE06": -7.1}, "d15_pm_per_V": {"r²SCAN+rVV10": -2.1, "r²SCAN": -1.9, "PBEsol": -2.2, "LDA": -2.3, "HSE06": -1.9}, "d33f_pm_per_V": {"r²SCAN+rVV10": 11.28, "r²SCAN": 10.87, "PBEsol": 13.82, "LDA": 13.92, "HSE06": 11.54}, "e31f_C_per_m2": {"r²SCAN+rVV10": -2.23, "r²SCAN": -2.11, "PBEsol": -2.59, "LDA": -2.76, "HSE06": -2.24}, "thickness_coupling_kt2_percent": {"r²SCAN+rVV10": 17.4, "r²SCAN": 16.3, "PBEsol": 20.5, "LDA": 21.6, "HSE06": 18.0}, "C33_GPa": {"r²SCAN+rVV10": 228, "r²SCAN": 230, "PBEsol": 202, "LDA": 209, "HSE06": 225}, "C11_GPa": {"r²SCAN+rVV10": 310, "r²SCAN": 309, "PBEsol": 293, "LDA": 307, "HSE06": 312}, "C12_GPa": {"r²SCAN+rVV10": 157, "r²SCAN": 153, "PBEsol": 155, "LDA": 165, "HSE06": 156}, "C13_GPa": {"r²SCAN+rVV10": 130, "r²SCAN": 127, "PBEsol": 130, "LDA": 138, "HSE06": 130}, "C44_GPa": {"r²SCAN+rVV10": 108, "r²SCAN": 108, "PBEsol": 102, "LDA": 107, "HSE06": 110}, "sound_speed_along_c_km_per_s": {"r²SCAN+rVV10": 8.17, "r²SCAN": 8.16, "PBEsol": 7.83, "LDA": 7.92, "HSE06": 8.14}, "gap_eV": {"r²SCAN+rVV10": 2.75, "r²SCAN": 2.77, "PBEsol": 2.34, "LDA": 2.29, "HSE06": 3.48}, "lattice_constants_A": {"r²SCAN+rVV10": [3.291, 4.954], "r²SCAN": [3.294, 4.97], "PBEsol": [3.299, 4.929], "LDA": [3.275, 4.88], "HSE06": [3.294, 4.951]}, "what_explains_them_in_r²SCAN+rVV10": {"c_over_a": 1.505, "mean_u": 0.4022, "least_and_most_buckling_of_a_column_A": [0.24, 0.6], "volume_per_cation_site_A3": 23.24, "density_g_per_cm3": 4.141, "by_element": {"Al": {"coordination": 4.0, "bond_A": 1.916, "bader_charge_e": 2.48, "born_charge_11_33_e": [2.65, 2.73], "shift_against_N_pm_per_MV_per_cm": 0.3, "shift_against_N_pm_per_percent_of_strain": 1.2}, "Hf": {"coordination": 4.2, "bond_A": 2.086, "bader_charge_e": 2.28, "born_charge_11_33_e": [3.4, 4.51], "shift_against_N_pm_per_MV_per_cm": 0.51, "shift_against_N_pm_per_percent_of_strain": 1.39}, "Sc": {"coordination": 4.1, "bond_A": 2.099, "bader_charge_e": 1.88, "born_charge_11_33_e": [3.02, 3.42], "shift_against_N_pm_per_MV_per_cm": 0.54, "shift_against_N_pm_per_percent_of_strain": 2.22}, "N": {"coordination": 3.8, "bond_A": 1.952, "bader_charge_e": -2.28, "born_charge_11_33_e": [-2.81, -2.99]}, "C": {"coordination": 4.1, "bond_A": 2.034, "bader_charge_e": -2.7, "born_charge_11_33_e": [-2.68, -3.74], "shift_against_N_pm_per_MV_per_cm": -0.12, "shift_against_N_pm_per_percent_of_strain": 0.38}}, "largest_shear_stress_that_the_held_shape_leaves_GPa": 0.3, "vacancies'_and_guest_anions'_sites": [{"what": "C", "bonded_sites": ["Al", "Al", "Al", "Hf"], "nearest_dopant_A": 1.9}, {"what": "C", "bonded_sites": ["Al", "Al", "Al", "Sc"], "nearest_dopant_A": 3.8}, {"what": "C", "bonded_sites": ["Al", "Al", "Al", "Sc"], "nearest_dopant_A": 3.1}, {"what": "C", "bonded_sites": ["Al", "Al", "Hf", "Sc"], "nearest_dopant_A": 2.0}], "effective_polar_frequency_11_33_per_cm": [610, 454], "ions'_part_of_the_permittivity_33": {"linear": 9.83, "between fields of ±1 MV/cm": 9.82}, "with_the_ions_clamped": {"e33_C_per_m2": -0.46, "C33_GPa": 372}, "ions'_part_of_e33_C_per_m2": {"linear": 3.03, "between strains of ±0.5%": 3.04}}}}, "changes": {"from": "AlN with Sc on 25% of the cation sites, stress-free", "the wurtzite phase's static permittivity along c": {"r²SCAN+rVV10": 3.61, "r²SCAN": 3.7, "PBEsol": 4.04, "LDA": 3.94, "HSE06": 3.58, "methods_agree_on_the_sign": "yes"}, "the wurtzite phase's e33, in C/m²": {"r²SCAN+rVV10": 0.32, "r²SCAN": 0.33, "PBEsol": 0.43, "LDA": 0.41, "HSE06": 0.33, "methods_agree_on_the_sign": "yes"}, "the wurtzite phase's d33 with its plane clamped, in pm/V": {"r²SCAN+rVV10": 2.22, "r²SCAN": 2.21, "PBEsol": 3.27, "LDA": 3.08, "HSE06": 2.34, "methods_agree_on_the_sign": "yes"}, "the wurtzite phase's thickness coupling kt², in %": {"r²SCAN+rVV10": 1.3, "r²SCAN": 1.3, "PBEsol": 2.5, "LDA": 2.1, "HSE06": 1.4, "methods_agree_on_the_sign": "yes"}, "the wurtzite phase's C33, in GPa": {"r²SCAN+rVV10": -20, "r²SCAN": -21, "PBEsol": -22, "LDA": -21, "HSE06": -21, "methods_agree_on_the_sign": "yes"}}, "r²SCAN+rVV10_structure_of_the_wurtzite_phase": {"cell_A": [[9.873, 0.0, 0.0], [0.0, 11.401, 0.0], [0.0, 0.0, 9.908]], "fractional_positions": {"Al": "0.0001 0.0026 0.0054; 0.1611 0.2483 0.0093; 0.9981 0.1602 0.2538; 0.1617 0.4068 0.2565; 0.9943 0.9974 0.5041; 0.1523 0.2455 0.4989; 0.9948 0.1552 0.7568; 0.9997 0.4938 0.0020; 0.1572 0.9234 0.2589; 0.9993 0.5011 0.4993; 0.1598 0.7574 0.5143; 0.9891 0.6732 0.7491; 0.1605 0.9213 0.7514; 0.3317 0.1737 0.2660; 0.5054 0.4097 0.2628; 0.5110 0.2448 0.5004; 0.3336 0.5011 0.0207; 0.4986 0.7569 0.0010; 0.5095 0.9240 0.2589; 0.5120 0.7575 0.5078; 0.5027 0.9176 0.7504; 0.8393 0.2425 0.0040; 0.6688 0.1597 0.2580; 0.6733 0.9970 0.5085; 0.8335 0.2342 0.5026; 0.6726 0.1572 0.7520; 0.8371 0.7577 0.0009; 0.8337 0.9234 0.2578; 0.6687 0.5064 0.5129; 0.8325 0.7527 0.5055; 0.6734 0.6856 0.7569; 0.8400 0.9176 0.7516", "Hf": "0.1646 0.4147 0.7486; 0.0025 0.6690 0.2449; 0.8384 0.4070 0.7179; 0.6696 0.5038 0.9705", "Sc": "0.1623 0.7519 0.9760; 0.3280 0.0026 0.0090; 0.4990 0.2512 0.0023; 0.3340 0.9940 0.4830; 0.3292 0.1597 0.7339; 0.4959 0.4114 0.7303; 0.3334 0.6847 0.2511; 0.3289 0.5001 0.4677; 0.3423 0.6724 0.7338; 0.6727 0.9962 0.9926; 0.8305 0.4060 0.2569; 0.6634 0.6694 0.2430", "N": "0.9982 0.0013 0.1977; 0.1624 0.2434 0.2023; 0.9972 0.1569 0.4443; 0.1470 0.4040 0.4503; 0.9994 0.9987 0.6951; 0.1430 0.2430 0.6905; 0.0011 0.1647 0.9495; 0.1673 0.4162 0.9574; 0.0069 0.4916 0.1919; 0.1618 0.7710 0.1875; 0.1481 0.9138 0.4486; 0.0051 0.5150 0.6982; 0.1520 0.7584 0.7155; 0.9802 0.6548 0.9478; 0.1550 0.9294 0.9407; 0.3326 0.0055 0.2305; 0.5029 0.2441 0.2163; 0.3304 0.1810 0.4606; 0.5171 0.4094 0.4612; 0.3321 0.9825 0.6973; 0.5158 0.2331 0.6930; 0.3190 0.1745 0.9462; 0.4857 0.4232 0.9445; 0.5022 0.7724 0.1900; 0.3362 0.6928 0.4711; 0.5214 0.9138 0.4480; 0.3252 0.4994 0.6814; 0.5199 0.7629 0.6969; 0.3463 0.6611 0.9552; 0.4945 0.9122 0.9401; 0.6696 0.0013 0.2033; 0.8332 0.2310 0.1960; 0.6693 0.1569 0.4495; 0.6711 0.9955 0.7054; 0.8346 0.2229 0.6948; 0.6789 0.1717 0.9419; 0.8486 0.4027 0.9465; 0.6578 0.4912 0.1861; 0.8357 0.7665 0.1921; 0.6666 0.6681 0.4546; 0.8327 0.9174 0.4503; 0.8338 0.7591 0.6991; 0.6688 0.6879 0.9557; 0.8525 0.9132 0.9421", "C": "0.0014 0.6684 0.4542; 0.3331 0.4938 0.2246; 0.8316 0.4083 0.4803; 0.6701 0.5164 0.7257"}}, "run_times": ["one phase's search with PET-MAD, and its r²SCAN+rVV10 relaxations in our DFT code, 2 runs (96 atoms): 737 to 4,695 s each on 8 vCPUs (Intel Xeon).", "r²SCAN+rVV10 relaxations and responses to fields and strains, for 1 phase, in our DFT code (96 atoms): 776 s on 16 vCPUs (AMD EPYC).", "the phases relaxed again in r²SCAN, in our DFT code, with steps from PET-MAD (96 atoms): 49 s on 8 vCPUs (AMD EPYC).", "r²SCAN relaxations and responses to fields and strains, for 1 phase, in our DFT code (96 atoms): 1,614 s on 16 vCPUs (Intel Xeon).", "the phases relaxed again in PBEsol, in our DFT code, with steps from PET-MAD (96 atoms): 74 s on 8 vCPUs (AMD EPYC).", "PBEsol relaxations and responses to fields and strains, for 1 phase, in our DFT code (96 atoms): 423 s on 16 vCPUs (AMD EPYC).", "the phases relaxed again in LDA, in our DFT code, with steps from PET-MAD (96 atoms): 53 s on 8 vCPUs (Intel Xeon).", "LDA relaxations and responses to fields and strains, for 1 phase, in our DFT code (96 atoms): 440 s on 16 vCPUs (Intel Xeon).", "HSE06 relaxations and responses to fields and strains, for 1 phase, in our DFT code (96 atoms): 6,005 s on 16 vCPUs (Intel Xeon)."]}